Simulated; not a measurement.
{"formula": "Sr6AlSi2", "space_group": "C2/m", "property": "magnetic ground state among collinear orders", "method": {"name": "r²SCAN", "program": "dft", "known_error": "On metals with no moment on V to Ni or in an f shell in our tests, it told rightly whether a magnet has a net moment or is an antiferromagnet in 4 of 7, gave moments to 7 of 18 that have no magnetic order, and made weak magnets' moments several times too large. Its competing phases and elements may have used any of our builds. Put on one zero, their energies agreed within 0.13 meV per atom in nine of ten, but about one magnetic run in fifty ended in another state."}, "notes": ["The moments are spins alone, and a site's is that within a sphere whose radius is about 0.4 of its atom's shortest bond.", "A label such as Sr5 counts that element's sites, in the structure's order.", "The polarisation is averaged over about 0.1 eV."], "caution": "Some of these results are doubtful; see the notes after them.", "structure": {"cell": {"a": 15.711, "b": 10.58, "c": 31.278, "beta": 93.27}, "sites": [["Sr", "4i", 0.018, 0, 0.3897], ["Sr", "4i", 0.0235, 0, 0.8919], ["Sr", "4i", 0.2182, 0, 0.9851], ["Sr", "4i", 0.2188, 0, 0.4923], ["Sr", "4i", 0.2719, 0, 0.267], ["Sr", "4i", 0.2897, 0, 0.7598], ["Sr", "4i", 0.4642, 0, 0.8615], ["Sr", "4i", 0.4816, 0, 0.3586], ["Sr", "8j", 0.089, 0.21, 0.7947], ["Sr", "8j", 0.0895, 0.2284, 0.2954], ["Sr", "8j", 0.0907, 0.2717, 0.0433], ["Sr", "8j", 0.092, 0.2837, 0.5461], ["Sr", "8j", 0.1623, 0.1912, 0.6691], ["Sr", "8j", 0.1621, 0.3054, 0.4186], ["Sr", "8j", 0.1653, 0.3248, 0.9143], ["Sr", "8j", 0.1736, 0.1759, 0.167], ["Al", "2a", 0, 0, 0], ["Al", "2c", 0, 0, 0.5], ["Al", "4i", 0.2429, 0, 0.8712], ["Al", "4i", 0.2518, 0, 0.3781], ["Al", "4i", 0.4787, 0, 0.2424], ["Si", "4i", 0.0463, 0, 0.7213], ["Si", "4i", 0.06, 0, 0.2248], ["Si", "4i", 0.1638, 0, 0.0803], ["Si", "4i", 0.1882, 0, 0.5941], ["Si", "4i", 0.3143, 0, 0.6568], ["Si", "4i", 0.3545, 0, 0.1773], ["Si", "4i", 0.4469, 0, 0.527], ["Si", "4i", 0.4482, 0, 0.0269]], "relaxed_in": "r²SCAN", "starting_structure": "a calculated one from the Alexandria database"}, "values": {"magnetic_order": "ferrimagnetic", "kind_of_order_is_decided_in_this_method": true, "net_moment_μB_per_formula_unit": 0.48, "magnetisation_T": 0.017, "site_moments_μB": {"Sr5": 0.06, "Sr4": -0.06, "Sr6": 0.08, "Sr3": 0.06, "Sr2": 0.06, "Sr8": -0.07, "Sr1": -0.06, "Sr7": 0.06, "Sr14": -0.04, "Sr16": 0.04, "Sr15": 0.04, "Sr9": 0.04, "Sr12": -0.04, "Sr11": 0.05, "Al5": 0.05, "Al2": 0.14, "Al1": 0.11, "Al3": 0.18, "Al4": -0.14, "Si5": 0.04}, "spin_polarisation_at_fermi_level_percent": 21}, "ground_state": {"method": "r²SCAN", "program": "dft", "energy_above_hull_meV_per_atom": 68}, "notes_on_the_results": {"notes": ["By their coarse meshes of k-points, the list's energies can be several meV off.", "The crystal's relaxation began in space group Immm with 18 atoms in the primitive cell, and didn't keep that symmetry.", "Spins are opposed in all of the Al2–Al4 pairs at 5.65 Å and in none of the Al1–Al3 pairs at 5.70 Å. DFT often gives a metal weak moments that the real one lacks, so this one's may not be real.", "This is the lowest state found from eight collinear starts. The list's distances and energies, per magnetic atom, are from rougher runs with fewer k-points, on one structure from earlier in the search, far from the final one. With the two compared states relaxed and with the full k-points, the best other state whose large spins aren't parallel lies 147 meV per magnetic atom higher. Most of the moment lies outside the spheres of the atoms that count as magnetic, so these energies aren't couplings between those atoms' spins. The atoms that count as magnetic here are 3/4 of the Al.", "It isn't a half-metal: the majority spin has a gap of 0.06 eV, but the Fermi level lies 0.20 eV below it."]}}